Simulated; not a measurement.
{"formula": "Pd5AgGe2", "space_group": "Immm", "property": "plasma frequency and Fermi velocity", "method": {"name": "r²SCAN", "program": "The DFT code and BoltzTraP2 26.3.1", "known_error": "In our tests on 28 metals, its plasma frequencies missed the measured ones by 13% in the median and were mostly too high, most of all in the magnets Fe and FeSn, at 1.7 and 2.6 times the measured."}, "notes": ["BoltzTraP2 interpolated the bands from 280 irreducible k-points. The sums over the Fermi surface are at 300 K, without spin–orbit coupling. The plasma frequency is Drude's, unscreened. All electrons are taken to have one mean free path λ, which isn't calculated. Correlations that make electrons heavier are left out."], "structure": {"cell": {"a": 3.049, "b": 7.462, "c": 11.046}, "sites": [["Pd", "2a", 0, 0, 0], ["Pd", "8l", 0, 0.254, 0.3639], ["Ag", "2d", 0.5, 0, 0.5], ["Ge", "4i", 0, 0, 0.2241]], "relaxed_in": "r²SCAN", "starting_structure": "a calculated one from the Alexandria database"}, "values": {"plasma_frequency_eV": 4.52, "rms_fermi_velocity_1e5_m_per_s": 5.95, "resistivity_times_mean_free_path_1e-16_ohm_m2": 15.9, "lowest_plasma_frequency_eV": 4.11, "highest_plasma_frequency_eV": 4.79, "resistivity_times_mean_free_path_along_best_axis_1e-16_ohm_m2": 13.5, "resistivity_times_mean_free_path_along_worst_axis_1e-16_ohm_m2": 18.8}, "ground_state": {"method": "r²SCAN", "program": "dft", "energy_above_hull_meV_per_atom": 92, "magnetic_order": "none"}, "notes_on_the_results": {"notes": ["The plasma frequency is 4.79 eV along b, 4.64 along a and 4.11 along c, with a root mean square of 4.52. On their own k-mesh, these sums have 0.35 states per eV and atom at the Fermi level.", "The resistivity times λ is 13.5 × 10⁻¹⁶ Ω m² along a, 16.3 along b and 18.8 along c, with a harmonic mean of 15.9."]}, "run_times": {"this_property": ["r²SCAN single point with band energies (8 atoms, 432 k-points, bands at 120 k-points): 24 s on 4 vCPUs (AMD EPYC).", "r²SCAN single point with band energies, 2 runs (8 atoms, 432 k-points): 13 s (bands at 280 k-points) and 15 s (bands at 320 k-points) on 16 vCPUs (AMD EPYC).", "BoltzTraP2, band interpolation and Boltzmann transport, 2 runs (8 atoms): 9 s (5 bands, 120 irreducible k-points) and 9 s (6 bands, 280 irreducible k-points) on 4 vCPUs (AMD EPYC).", "Together these used 10 vCPU-minutes."]}}